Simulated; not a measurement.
{"formula": "Y2AgAuO4", "space_group": "P-6m2", "property": "effective masses", "method": {"name": "r²SCAN without spin–orbit coupling or phonons, as the bare bands' conductivity masses, averaged over each edge's carriers at 300 K", "program": "The DFT code and BoltzTraP2 26.3.1", "known_error": "In our tests against HSE06 with spin–orbit coupling, r²SCAN's mean masses were 8% off for the electrons of 12 semiconductors and 13% off for the holes of nine, which were mostly too light."}, "notes": ["A carrier's mass is the harmonic mean over directions.", "The distance to the next band is the least at one k-point, among the states within 0.1 eV of the edge.", "Spin–orbit coupling on its heavy atoms can change the masses markedly.", "Values are capped at 50 mₑ. A heavier mass is only rough, and the interpolation's noise can make it far too light.", "The remaining notes are on the crystal's structure and ground state.", "r²SCAN puts Cu's and Ag's filled d levels too high, so such a compound's gap is typically 0.8 to 1.5 eV too narrow, and can close.", "With spin–orbit coupling a gap in r²SCAN is usually too narrow, so it needn't be nearer the real one than the gap without."], "caution": "Some of these results are doubtful; see the notes after them.", "structure": {"cell": {"a": 3.529, "c": 12.233}, "sites": [["Ag", "1a", 0, 0, 0], ["Y", "2h", "1/3", "2/3", 0.2528], ["Au", "1f", "2/3", "1/3", 0.5], ["O", "2g", 0, 0, 0.1682], ["O", "2i", "2/3", "1/3", 0.3348]], "relaxed_in": "r²SCAN", "starting_structure": "a calculated one from the Open Quantum Materials Database"}, "values": {"electron_mass_mₑ": 0.9, "electron_masses_by_direction_mₑ": {"in the ab plane": 1.3, "along c": 0.56}, "electron_density_of_states_mass_mₑ": 0.92, "effective_density_of_conduction_states_at_300_K_per_cm3": 2.2e+19, "conduction_bottom_at": "Γ", "distance_to_the_next_conduction_band_eV": 1.26, "hole_mass_mₑ": 1.3, "hole_masses_by_direction_mₑ": {"in the ab plane": 0.89, "along c": "over 50"}, "hole_density_of_states_mass_mₑ": 9.4, "effective_density_of_valence_states_at_300_K_per_cm3": 7.2e+20, "valence_top_at": "L", "distance_to_the_next_valence_band_eV": 0.4}, "ground_state": {"method": "r²SCAN", "program": "dft", "energy_above_hull_meV_per_atom": 51, "magnetic_order": "none"}, "notes_on_the_results": {"notes": ["Holes, whose edge lies at L: 0.89 mₑ in the ab plane and 94 along c, with a harmonic mean of 1.32. Their density-of-states mass, with all bands and valleys, is 9.36 mₑ. At the edge's own wavevector, the next band lies 0.50 eV lower. Among the states within 0.1 eV of the edge, that vertical distance falls to about 0.40 eV.", "HSE06 puts the valence top at H, so the holes' masses may differ from these."]}, "run_times": {"this_property": ["r²SCAN single point with band energies, 2 runs (8 atoms, 98 k-points): 12 s (bands at 57 k-points) and 20 s (bands at 163 k-points) on 4 vCPUs (AMD EPYC).", "r²SCAN single point with band energies, 3 runs (8 atoms, 98 k-points): from 10 s (bands at 243 k-points) to 16 s (bands at 320 k-points) on 16 vCPUs (AMD EPYC), summing to 36 s.", "BoltzTraP2, band interpolation and Boltzmann transport (8 atoms, 3 bands, 423 irreducible k-points): 6 s on 4 vCPUs (AMD EPYC).", "Together these used 12 vCPU-minutes."]}}